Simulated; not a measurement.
{"formula": "Ba4Zr3TiO12", "space_group": "I4mm", "property": "point defect", "of": {"defect": "O vacancy", "site": ["O", "2a", 0, 0, -0.0012]}, "method": {"name": "HSE06 supercell at one k-point, with the atoms held where r²SCAN left them after a search in PBEsol, and corrected for its size", "program": "VASP 6.6.1, with our DFT code for the band gap and the permittivities, and pydefect 0.10.1 for the correction", "known_error": "Seven anion vacancies' levels were 0.5 eV from measured ones on average."}, "notes": ["In such a compound of Ti, HSE06's gap may be too wide as well as too narrow, and the levels' depths err with it.", "The remaining notes are on the crystal's structure and ground state.", "In a wide-gap oxide of Ti, V, Nb, Ta, Mo or W, the gap in r²SCAN is typically 0 to 15% below the measured edge of absorption, by our tests."], "caution": "Some of these results are doubtful; see the notes after them.", "values": {"host_band_gap_eV": 4.15, "stable_charges": null, "transition_levels": [{"charges": "+2/+1", "above_valence_band_eV": null, "below_conduction_band_eV": null}, {"charges": "+1/0", "above_valence_band_eV": null, "below_conduction_band_eV": null}]}, "structure": {"cell": {"a": 8.302, "c": 8.323}, "sites": [["Ba", "8c", 0.2495, 0.2495, 0], ["Zr", "2a", 0, 0, 0.2465], ["Zr", "4b", 0, 0.5, 0.2521], ["Ti", "2a", 0, 0, 0.7446], ["O", "2a", 0, 0, -0.0012], ["O", "2a", 0, 0, 0.5141], ["O", "4b", 0, 0.5, 0.0032], ["O", "8d", 0.2421, 0, 0.7533], ["O", "8d", 0.25, 0, 0.2558]], "relaxed_in": "r²SCAN", "starting_structure": "an ordered model of a disordered alloy, made by putting other elements into a structure from the Materials Project or the Crystallography Open Database and relaxing it with the learned potential PET-OMat"}, "ground_state": {"method": "r²SCAN", "program": "our DFT code", "energy_above_hull_meV_per_atom": 10, "magnetic_order": "none"}, "notes_on_the_results": {"notes": ["By its imaginary polar vibration the perfect crystal would distort at 0 K, and these numbers are for the undistorted form.", "Charges from +2 to 0 were calculated, in a supercell of 80 atoms whose images lie 11.7 Å apart. There, at one mean-value k-point, away from Γ, VASP relaxed eight defect structures with PBEsol, and then, with r²SCAN, the best at each charge that the defect held. A relaxation stops, often at its first step in the second functional, once it is predicted to gain under 4 meV more in the first or 8 meV in the second, and that gain is counted. One that runs out of steps may have up to 50 meV left. The size correction (after Kumagai and Oba) uses a static permittivity taken as 75 to over 200 by axis. In our DFT code's perturbation theory with r²SCAN a polar vibration is imaginary, at 68i cm⁻¹, so the crystal has no static permittivity of its own, and that vibration is taken as real and very soft. Of three sites it is on the one that is lowest at a charge of +2, by 0.00 and 0.98 eV in PBEsol. Its other charges were started only there, and on another site its levels may differ. Of the five sites that O has, only three were calculated.", "VASP then ran HSE06 on three of the defect's structures and on the perfect cell, with the atoms held. Those are the states that were stable in r²SCAN or might become so, and the hybrid hasn't tested any other charge. The valence-band top is the perfect cell's highest level, moved by r²SCAN's step from its k-point to the true top, and the gap of 4.2 eV is HSE06's by our DFT code.", "As the Fermi level rises through the gap, the defect's charge seems to go from +2 to +1, then 0. (+2/+1) isn't settled: at a charge of +1, the study in r²SCAN, with self-interaction taken out, traps its electron, and the hybrid binds it less than that study does, and by under 0.6 eV if at all, on a structure from that study. Whatever that state's energy, the charges +2 and 0 cross 3.90 eV above the valence-band top and 0.25 eV below the conduction-band bottom. (+1/0) isn't settled: at a charge of +1, the study in r²SCAN, with self-interaction taken out, traps its electron, and the hybrid binds it less than that study does, and by under 0.6 eV if at all, on a structure from that study. The charge of 0 may not be stable at all, since the state at a charge of +1 may lie lower. No negative state was found to be stable in the gap.", "Counting from the valence-band top, the study from r²SCAN's energies, in the same gap, has (+2/+1) at 3.80 eV; (+1/0) unsettled at 4.00 eV. That study's energy at a charge of +1 isn't plain r²SCAN's, whose self-interaction tends to spread a carrier. The trapped electron's energy is taken from its orbital, as calculated in the same structure without that carrier.", "At a charge of +2, its nearest Zr (at first 2.06 Å away) moves about 0.3 Å outwards, and its nearest Ti (at first 2.11 Å away) moves about 0.2 Å outwards. At a charge of 0, its nearest Zr (at first 2.06 Å away) moves about 0.2 Å outwards, and its nearest Ti (at first 2.11 Å away) moves about 0.05 Å outwards.", "With self-interaction taken out, the study in r²SCAN traps an electron 0.35 eV from the conduction-band bottom, at a charge of +1. Methods can differ by half an eV or more on such a carrier, even on one structure.", "No run was made at a negative charge, since the search stops where PBEsol shows no level of the defect's own for more electrons, so such a state isn't ruled out.", "These further numbers aren't settled. A state at a charge of +1 isn't counted, since a carrier is bound less than in r²SCAN with its self-interaction taken out. If it is counted, then by HSE06's own states, at +2, +1 and 0, (+2/+1) lies 0.28 eV below the conduction-band bottom, and (+1/0) lies 0.22 eV below the conduction-band bottom."]}, "run_times": {"this_property": ["Our DFT code, r²SCAN single point, 2 runs (20 atoms): 13 s (32 k-points) and 26 s (192 k-points) on 4 vCPUs (AMD EPYC).", "Our DFT code, HSE06 single point with band energies (20 atoms, 3×3×3 k-mesh, bands at 1 k-point): 29 s on 16 vCPUs (AMD EPYC).", "Our DFT code, r²SCAN single point with band energies (20 atoms, 4×4×4 k-mesh, bands at 4 k-points): 9 s on 4 vCPUs (AMD EPYC).", "Our DFT code, r²SCAN DFPT Γ-point phonons, permittivity and Born charges with their ground state (20 atoms, 32 k-points, 32-point k-mesh for the density and further k-points of its own for the field's response): 47 s on 16 vCPUs (AMD EPYC).", "pydefect, finite-size charge corrections, 11 runs: 2 to 3 s each on 4 vCPUs, summing to 30 s.", "Its runs, timed or not, include those on the perfect crystal, and the semilocal search for the defect's structures."]}}